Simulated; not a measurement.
{"formula": "Eu2SiO3Cl2", "space_group": "I4/m", "property": "band gap", "method": {"name": "HSE06, without phonons or spin–orbit coupling", "program": "our DFT code", "known_error": "In our tests on three rock-salt chalcogenides of divalent europium, HSE06's gap was 1 to 1.5 eV narrower than the measured one, and we have no test on its other compounds."}, "notes": ["With divalent europium this gap depends on the code: VASP's is usually about 0.3 eV narrower than our DFT code's.", "HSE06 with spin–orbit coupling isn't set up here for magnets.", "The remaining notes are on the crystal's structure and ground state.", "r²SCAN can make the volume of a compound of divalent Eu 5% too small.", "r²SCAN puts europium's filled 4f states too high, so the real gap may be much wider than r²SCAN's.", "r²SCAN can choose the wrong magnetic order, or give one to a crystal that really has none."], "structure": {"cell": {"a": 11.147, "c": 9.49}, "sites": [["Eu", "16i", 0.082, 0.2503, 0.2274], ["Si", "8h", 0.3171, 0.4042, 0], ["O", "8h", 0.3357, 0.5512, 0], ["O", "16i", 0.1282, 0.7542, 0.353], ["Cl", "4d", 0, 0.5, 0.25], ["Cl", "4e", 0, 0, 0.204], ["Cl", "8h", 0.1012, 0.7491, 0]], "relaxed_in": "r²SCAN", "starting_structure": "a measured one from the Crystallography Open Database"}, "values": {"band_gap_eV": 3.04, "gap_type": "direct", "valence_top_at": "Γ", "conduction_bottom_at": "Γ", "least_direct_gap_eV": 3.04, "band_gap_with_spin_orbit_eV": null}, "ground_state": {"method": "r²SCAN", "program": "our DFT code", "energy_above_hull_meV_per_atom": 0, "band_gap_eV": 0.98, "magnetic_order": "ferromagnetic"}, "notes_on_the_results": {"notes": ["Both edges belong to the majority spin."]}, "run_times": {"this_property": ["Our DFT code, HSE06 single point with band energies (32 atoms, 3×3×3 k-mesh, bands at 4 k-points, spin-polarised): 79 s on 32 vCPUs (AMD EPYC)."]}}